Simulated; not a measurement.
{"material": "amorphous Co₈₁Nb₁₄Al₅", "nominal_atomic_percent": {"Al": 5.0, "Co": 81.0, "Nb": 14.0}, "how_its_cells_were_made": "The learned potential PET-OMat-S 1.0 cooled 4 melts of about 100 atoms (starting temperature 1900 to 2000 K) at 21 to 200 K/ps, with its pressure corrected to DFT's, to 45% of their starting temperature, and then to 300 K in a few ps. VASP, in r²SCAN at one k-point, with collinear spin from a ferromagnetic start, then relaxed each glass's atoms and volume at 0 K. So fast a quench leaves more disorder than a real glass has, and the composition may really crystallise or unmix.", "cell": "Number 1 of 3. One cell's values scatter about the glass's.", "atoms_in_the_cell": {"Al": 5, "Co": 81, "Nb": 14}, "structure": {"method": "A learned potential's quench, relaxed in r²SCAN by VASP.", "cubic_cell_side_angstrom": 10.625, "positions_angstrom": {"Al": [[6.79, 6.86, 3.55], [6.39, 2.8, 2.53], [7.11, 3.29, 0.06], [7.21, 4.28, 5.77], [4.65, 6.18, 7.88]], "Co": [[6.31, 0.49, 3.49], [2.81, 6.61, 1.7], [5.78, 2.29, 4.83], [1.33, 9.96, 5.57], [0.97, 10.35, 3.23], [1.81, 7.95, 9.89], [7.35, 10.19, 7.82], [10.57, 6.76, 8.56], [0.64, 1.76, 1.53], [3.78, 6.35, 10.21], [9.67, 3.85, 5.51], [1.84, 3.86, 1.48], [2.68, 1.91, 8.46], [5.14, 1.74, 0.16], [1.22, 5.84, 0.03], [1.52, 8.51, 1.49], [9.2, 3.0, 9.23], [8.76, 6.14, 5.88], [10.28, 7.84, 6.23], [0.5, 2.82, 7.36], [9.25, 4.75, 7.62], [10.41, 3.79, 0.49], [7.07, 5.15, 1.71], [5.0, 0.52, 8.39], [7.18, 1.36, 9.3], [3.59, 3.19, 4.84], [4.99, 4.25, 6.42], [9.23, 7.34, 3.88], [5.63, 8.55, 7.31], [8.48, 5.0, 3.66], [5.6, 10.54, 6.0], [4.72, 0.1, 1.8], [0.69, 1.9, 9.75], [2.33, 5.96, 8.43], [3.88, 8.41, 8.77], [7.07, 0.76, 1.22], [0.72, 5.54, 6.73], [0.5, 4.41, 8.96], [5.63, 10.08, 10.22], [5.28, 6.76, 1.56], [9.99, 8.74, 2.22], [5.71, 6.6, 5.7], [4.19, 1.89, 6.63], [2.72, 3.97, 7.19], [1.82, 2.04, 3.5], [4.21, 6.76, 3.81], [7.1, 6.16, 7.64], [6.09, 5.37, 10.01], [3.09, 5.89, 5.79], [5.35, 4.66, 3.84], [10.15, 7.74, 0.08], [8.18, 2.55, 4.28], [3.91, 8.61, 0.55], [3.79, 8.42, 5.61], [0.03, 9.15, 8.83], [8.52, 8.02, 8.22], [9.13, 1.56, 0.39], [9.62, 10.05, 6.81], [2.48, 0.12, 1.67], [1.28, 3.69, 5.29], [5.56, 8.94, 4.12], [2.56, 3.95, 9.82], [10.47, 1.42, 5.06], [2.06, 1.61, 5.96], [7.88, 0.36, 5.25], [2.93, 2.05, 0.45], [9.47, 0.49, 8.99], [0.21, 5.72, 4.51], [0.24, 10.3, 0.46], [7.18, 3.87, 8.28], [3.53, 8.78, 2.84], [4.01, 2.28, 2.68], [8.68, 3.33, 1.92], [9.83, 9.53, 4.55], [6.12, 8.91, 1.67], [10.54, 3.46, 3.28], [3.26, 10.34, 7.08], [0.9, 0.46, 7.67], [7.84, 9.29, 3.11], [8.05, 7.3, 1.45], [6.42, 1.98, 7.04]], "Nb": [[10.42, 5.94, 2.03], [4.48, 4.33, 1.08], [1.87, 8.15, 7.25], [3.58, 0.24, 4.38], [8.65, 5.66, 10.05], [8.8, 1.95, 7.0], [4.84, 3.36, 8.86], [9.22, 0.75, 2.81], [2.46, 4.91, 3.43], [7.67, 8.49, 5.74], [6.26, 7.69, 9.77], [8.32, 9.56, 0.02], [2.58, 10.37, 9.74], [1.5, 7.8, 4.13]]}}, "density": {"method": "The volume that VASP's r²SCAN gave after the learned potential's quench.", "known_error": "Against 31 measured amorphous metals it was 3% high on average, and its root-mean-square error in a change was 9%.", "g_per_cm3": 8.6}}